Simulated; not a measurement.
{"material": "ZrH", "space_group": "P4_2/mmc (131)", "method": "Plane-wave PAW DFT in our DFT code, on a perfect, fully ordered crystal, which may really be disordered, or stable only at another pressure or temperature. The main method, r²SCAN, relaxed it at 0 K within its space group, and searched its primitive cell for a lower electronic or magnetic state. Its Fermi surface is in r²SCAN, PBEsol, LAK (the meta-GGA of Lebeda, Aschebrock and Kümmel), HSE06 and r²SCAN with spin–orbit coupling, all from that structure and any moments, with no further search. Spin–orbit coupling is left out unless it's named. The interpolated bands were cut into sheets at a row of energies, for a thermal mean at 295 K, and Chambers's formula was summed over the electrons' semiclassical orbits on them, without magnetic breakdown. Except in any section on phonons, the scattering isn't calculated. Every state is assumed to have either the same mean free path λ or the same relaxation time, whose size then cancels from the weak-field Hall coefficient.", "definitions": "The Hall tensor R is that of E = (R B) × J, and is negative for electrons. Its mean is a third of its trace. The Hall density is 1/|eR|, from that mean, and counts the carriers only for a single round pocket. ρλ is the resistivity times an equal path, and its mean is that of the mean conductivity. The Hall mobility is the size of the mean R over the mean resistivity, so in an anisotropic metal it mixes directions. It's left out where the anisotropy is extreme, or puts it above the mobility for every choice of axes. The ballistic conductance is per area of the named plane. x lies along a, y in the plane of a and b, and z at right angles to both.", "tests": "Our tests, as shares of a Hall tensor's largest component (or of 0.5e-10 m³/C, if that is more), for assumed scattering: in the main method, finer meshes and sheets moved about 4,000 metals' tensors at 0 K by a median 0.3%, about one in 100 by over 10%, and the worst by 56%. Our own sum over the triangles stands in for the orbits where the usual sheets failed, where ρλ differs over tenfold between directions, or where the tensors at 0 and 295 K lie very far apart. In PBEsol, VASP with BoltzTraP2 repeated 131 cells of up to 8 atoms within a median 2.5% for equal paths and 5% for equal times, though a tenth were over about 20% off, and the worst 73%. The finer settings moved the mean transverse magnetoresistance at 100 T nm by a median 0.3% of itself and up to 20%, where it's over 0.001%. HSE06's k-mesh is twice as coarse as the others', and neither it nor the phonons' meshes were tested.", "lab_check": "Our Hall coefficients missed their lab check, which was fixed beforehand for equal paths. In 15 nonmagnetic compounds at room temperature, two of them silicides and none an aluminide, the main method's differed from the measured ones by a median 59%, with one sign wrong, and 5 of 14 elements' signs were wrong too. For equal times the compounds' differed by 57%, with no sign wrong. With the phonons' own scattering they differed by 39%, with no sign wrong, in the 14 that gave a value. Most of the measurements are of films or were read off figures, and three doubtful ones were left out. Other studies of three of our worst misses, which we looked for only afterwards, differ from those used by up to tenfold and lie nearer to ours, so these figures may overstate our errors up to twofold.", "series": ["The H–Zr system: Hall coefficients"], "doubts": ["Some of these results are doubtful; see the notes after them."], "with_the_phonons'_scattering": {"method": "The linearised Boltzmann equation was solved at 295 K, at each functional's own 0 K lattice and without spin–orbit coupling, with harmonic phonons and their couplings from density-functional perturbation theory. It leaves out thermal expansion, anharmonicity, defects and all other scattering. The mean free path is ρλ over the resistivity, averaged over three axes.", "by_method": {"r²SCAN": {"Hall_coefficient_1e-10_m3_C": {"field along a": 0.475, "field along c": 2.22, "mean": 1.06}, "resistivity_uohm_cm": {"along a": 36.9, "along c": 14.8, "mean": 24.7}, "mean_free_path_nm": 5.62, "Hall_mobility_cm2_V_s": 4.3, "cell_lengths_A": [3.248, 3.248, 4.973]}, "PBEsol": {"Hall_coefficient_1e-10_m3_C": {"field along a": -0.091, "field along c": 2.13, "mean": 0.65}, "resistivity_uohm_cm": {"along a": 33.8, "along c": 16.7, "mean": 25.2}, "mean_free_path_nm": 4.85, "Hall_mobility_cm2_V_s": 2.6, "cell_lengths_A": [3.191, 3.191, 4.99]}, "RPBE": {"Hall_coefficient_1e-10_m3_C": {"field along a": 0.221, "field along c": 2.4, "mean": 0.949}, "resistivity_uohm_cm": {"along a": 37.5, "along c": 16.8, "mean": 26.6}, "mean_free_path_nm": 5.01, "Hall_mobility_cm2_V_s": 3.6, "cell_lengths_A": [3.26, 3.26, 5.032]}}, "the_resistivity's_lab_check": "This method missed its lab check. At room temperature the main method differed from the measured phonon-limited resistivities of 10 compounds by a factor of 1.6 on average (7 too low). Studies of one compound can differ by 70%. It differed from 16 less certain values, most of which include defects' resistance, by a factor of 1.9 on average (15 too low)."}, "Hall_coefficient_at_295_K_for_assumed_scattering_1e-10_m3_C": {"r²SCAN": {"equal_mean_free_paths": {"field along a": -1.02, "field along c": 1.69, "mean": -0.118}, "equal_relaxation_times": {"field along a": -1.05, "field along c": 0.403, "mean": -0.565}}, "PBEsol": {"equal_mean_free_paths": {"field along a": -1.0, "field along c": 1.5, "mean": -0.168}, "equal_relaxation_times": {"field along a": -1.28, "field along c": 0.541, "mean": -0.673}}, "LAK": {"equal_mean_free_paths": {"field along a": -0.851, "field along c": 0.821, "mean": -0.294}, "equal_relaxation_times": {"field along a": -0.658, "field along c": 0.797, "mean": -0.173}}, "HSE06": {"equal_mean_free_paths": {"field along a": -0.694, "field along c": -1.1, "mean": -0.83}, "equal_relaxation_times": {"field along a": -0.295, "field along c": 1.82, "mean": 0.411}}, "r²SCAN with spin–orbit coupling": {"equal_mean_free_paths": {"field along a": -1.04, "field along c": 1.67, "mean": -0.139}, "equal_relaxation_times": {"field along a": -1.1, "field along c": 0.352, "mean": -0.613}}}, "its_mean_for_equal_paths": {"sign": "All 5 methods with a value have it negative, though they share that assumption.", "range_across_methods_1e-10_m3_C": 0.712, "as_percent_of_their_mean_size": 230.0, "equal_times_give_the_opposite_sign_in": ["HSE06"]}, "by_band_in_r²SCAN_for_equal_paths": {"about": "The bands near the Fermi level, upwards in energy, but for those with next to no part. Two that a screw axis sticks together on a face of the zone count as one.", "bands": [{"percent_of_the_conductivity": 1.2, "part_of_the_mean_Hall_coefficient_1e-10_m3_C": 0.76}, {"percent_of_the_conductivity": 39.8, "part_of_the_mean_Hall_coefficient_1e-10_m3_C": 3.01}, {"percent_of_the_conductivity": 59.0, "part_of_the_mean_Hall_coefficient_1e-10_m3_C": -3.89}]}, "magnetoresistance": {"about": "The rise of the resistivity in a field, in % and to no finer than 0.001, for equal paths. It depends only on the field times the path. A mean is over fields and currents along x, y and z. These values have no lab check.", "transverse_mean": {"r²SCAN": {"100 T nm": 1.1, "1000 T nm": 38.0}, "PBEsol": {"100 T nm": 0.77, "1000 T nm": 33.0}, "LAK": {"100 T nm": 1.3, "1000 T nm": 40.0}, "HSE06": {"100 T nm": 1.4, "1000 T nm": 43.0}, "r²SCAN with spin–orbit coupling": {"100 T nm": 1.1, "1000 T nm": 38.0}}, "longitudinal_mean": {"r²SCAN": {"100 T nm": 0.2, "1000 T nm": 5.6}, "PBEsol": {"100 T nm": 0.14, "1000 T nm": 5.3}, "LAK": {"100 T nm": 0.21, "1000 T nm": 5.6}, "HSE06": {"100 T nm": 0.27, "1000 T nm": 7.0}, "r²SCAN with spin–orbit coupling": {"100 T nm": 0.19, "1000 T nm": 5.5}}, "in_r²SCAN_at_100_T_nm": {"field along x": {"current along x": 0.27, "current along y": 1.2, "current along z": 1.4}, "field along y": {"current along x": 1.2, "current along y": 0.27, "current along z": 1.4}, "field along z": {"current along x": 0.77, "current along y": 0.77, "current along z": 0.048}}}, "Fermi_surface": {"r²SCAN": {"rho_lambda_1e-16_ohm_m2": {"along a": 20.6, "along c": 8.5, "mean": 14.0}, "mean_speed_1e5_m_s": 4.44, "ballistic_conductance_1e15_S_m2": {"(001)": 0.718, "(100)": 0.401, "(110)": 0.403, "(101)": 0.543, "(111)": 0.499}}, "PBEsol": {"rho_lambda_1e-16_ohm_m2": {"along a": 17.6, "along c": 8.39, "mean": 12.9}, "mean_speed_1e5_m_s": 4.11, "ballistic_conductance_1e15_S_m2": {"(001)": 0.736, "(100)": 0.454, "(110)": 0.456, "(101)": 0.589, "(111)": 0.549}}, "LAK": {"rho_lambda_1e-16_ohm_m2": {"along a": 23.4, "along c": 8.63, "mean": 14.9}, "mean_speed_1e5_m_s": 4.62, "ballistic_conductance_1e15_S_m2": {"(001)": 0.695, "(100)": 0.361, "(110)": 0.365, "(101)": 0.51, "(111)": 0.461}}, "HSE06": {"rho_lambda_1e-16_ohm_m2": {"along a": 28.7, "along c": 9.19, "mean": 16.8}, "mean_speed_1e5_m_s": 5.31, "ballistic_conductance_1e15_S_m2": {"(001)": 0.64, "(100)": 0.303, "(110)": 0.302, "(101)": 0.455, "(111)": 0.403}}, "r²SCAN with spin–orbit coupling": {"rho_lambda_1e-16_ohm_m2": {"along a": 20.6, "along c": 8.53, "mean": 14.0}, "mean_speed_1e5_m_s": 4.42, "ballistic_conductance_1e15_S_m2": {"(001)": 0.716, "(100)": 0.4, "(110)": 0.402, "(101)": 0.541, "(111)": 0.497}}}, "at_0_K": {"Hall_coefficient_1e-10_m3_C": {"r²SCAN": {"equal_mean_free_paths": {"field along a": -1.2, "field along c": 2.16, "mean": -0.084}, "equal_relaxation_times": {"field along a": -1.14, "field along c": 0.535, "mean": -0.581}}}, "largest_change_of_a_component_with_finer_meshes_and_sheets_in_r²SCAN": {"equal_mean_free_paths": {"1e-10_m3_C": 0.003, "percent_of_the_largest_component": 0.1}, "equal_relaxation_times": {"1e-10_m3_C": 0.003, "percent_of_the_largest_component": 0.3}}}, "copper_calculated_likewise": {"Hall_coefficient_at_295_K_1e-10_m3_C": {"with_the_phonons'_scattering": {"r²SCAN": -0.399, "PBEsol": -0.389, "RPBE": -0.477}, "equal_mean_free_paths": {"r²SCAN": -0.357, "PBEsol": -0.358, "LAK": -0.35, "HSE06": -0.375}, "equal_relaxation_times": {"r²SCAN": -0.452, "PBEsol": -0.453, "LAK": -0.444, "HSE06": -0.472}}, "transverse_magnetoresistance_at_100_T_nm_percent": {"r²SCAN": 0.027, "PBEsol": 0.027, "LAK": 0.027, "HSE06": 0.028}}, "structure_in_r²SCAN": {"conventional_cell": {"lengths_A": [3.2475, 3.2475, 4.9734], "angles_deg": [90.0, 90.0, 90.0]}, "primitive_vectors_A": [[3.2475, 0.0, 0.0], [0.0, 3.2475, 0.0], [0.0, 0.0, 4.9734]], "fractional_sites": [["Zr", 0.0, 0.5, 0.0], ["Zr", 0.5, 0.0, 0.5], ["H", 0.0, 0.0, 0.25], ["H", 0.0, 0.0, 0.75]]}, "notes_on_the_results": {"doubts": ["In HSE06 the program warned of a possible lower state, with a gap or unpaired spins, though true metals can get that warning too. None was searched for.", "The mean Hall coefficient's sign depends on the scattering: r²SCAN's for equal paths is the opposite of that for the phonons' own scattering in r²SCAN, PBEsol and RPBE, and so may be wrong.", "In r²SCAN its bands' parts of the mean Hall coefficient for equal paths nearly cancel, so unequal scattering could change even its sign.", "In r²SCAN its ρλ differs 2.4-fold between directions, so a polycrystal's Hall coefficient can lie far from this mean."]}, "run_times": ["r²SCAN relaxation of the crystal, with a search for lower electronic states, in our DFT code (4 atoms): 35 s on 32 vCPUs (Intel Xeon).", "r²SCAN Fermi sheets at 295 K, with their orbits in a magnetic field, in our DFT code (4 atoms): 170 s on 16 vCPUs (Intel Xeon).", "r²SCAN Fermi sheets at 0 K, with their orbits in a magnetic field, in our DFT code, 2 runs (4 atoms): 12 to 59 s each on 16 vCPUs (AMD EPYC).", "PBEsol Fermi sheets at 295 K, with their orbits in a magnetic field, in our DFT code (4 atoms): 92 s on 16 vCPUs (AMD EPYC).", "LAK Fermi sheets at 295 K, with their orbits in a magnetic field, in our DFT code (4 atoms): 105 s on 16 vCPUs (Intel Xeon).", "HSE06 Fermi sheets at 295 K, with their orbits in a magnetic field, in our DFT code (4 atoms): 197 s on 16 vCPUs (AMD EPYC).", "r²SCAN with spin–orbit coupling Fermi sheets at 295 K, with their orbits in a magnetic field, in our DFT code (4 atoms): 106 s on 16 vCPUs (AMD EPYC).", "r²SCAN phonons and their Hall coefficient, in our DFT code (4 atoms): 963 s on 32 vCPUs (Intel Xeon).", "PBEsol relaxation of the crystal, with a search for lower electronic states, in our DFT code (4 atoms): 20 s on 32 vCPUs (AMD EPYC).", "PBEsol phonons and their Hall coefficient, in our DFT code (4 atoms): 591 s on 32 vCPUs (AMD EPYC).", "RPBE relaxation of the crystal, with a search for lower electronic states, in our DFT code (4 atoms): 24 s on 32 vCPUs (AMD EPYC).", "RPBE phonons and their Hall coefficient, in our DFT code (4 atoms): 403 s on 32 vCPUs (Intel Xeon)."]}